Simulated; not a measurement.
{"property": "formation energy and charge levels of a defect in a 2D semiconductor or insulator", "host": "monolayer MoSe₂ (2H)", "formula": "MoSe2", "defect": "In on a site of Se", "symbol": "In_Se", "series": ["Atoms on a site of Se, in monolayer MoSe₂, with what is put in changing", "Monolayers with In on the site of an anion, with the host changing"], "method": "Plane-wave PAW DFT in our DFT code, on a free-standing monolayer that repeats only in its plane, with no symmetry and no vibrations. r²SCAN+rVV10 made 92 rough relaxations in a cell of 48 sites at one k-point, from different sites, remade bonds, random moves and net spins, and from the lowest neutral shapes among 120 relaxations in the learned potential PET-MAD and in another. r²SCAN+rVV10 relaxed the lowest few at each charge in the main cell of 108 sites at Γ, and HSE06, which has no dispersion here, relaxed the lowest few of those, and each charge's shape at the next. r²SCAN+rVV10 also tried HSE06's lowest. rev-vdW-DF2 relaxed only r²SCAN+rVV10's lowest, or failing that HSE06's. Each of these three functionals has its own lattice, which is held. Forces were brought under 0.025 eV/Å. The charges from −2 to +2 were tried. The screened hybrid is a single point on HSE06's structure. It is r²SCAN with a share of exact exchange that follows the sheet's calculated screening, from 6% at short range to 100% at long range. Spin–orbit coupling is only in the values that name it, which are single points with any moment along the normal. Each listed charge's lowest state in the main cell was tested by our DFT code's search for lower electronic states. A charged cell is corrected to a lone defect by our own form of the dielectric-slab correction (after Komsa and others, Phys. Rev. X 4, 031044), with r²SCAN+rVV10's static polarisabilities and the far atoms' potentials. VASP 6.6.1 repeated r²SCAN+rVV10's structures as single points.", "lab_check_and_known_error": "This kind missed its lab check for levels, sites and ionisation energies, and passed it for the type of doping. The levels were measured by tunnelling in Mo and W dichalcogenides on substrates, while these sheets are free, and are themselves uncertain by 0.1 to 0.35 eV. With spin–orbit shifts added, HSE06's one-electron levels missed 21 measured depths by 0.30 eV on average (14% of the gap, against a mark of 10%), mostly by being shallower, and ordered 87% of clearly different pairs rightly. Its charge transition levels missed 12 by 0.29 eV (15%), the screened hybrid's by 0.27 (14%), and both ordered only 55% rightly. HSE06 had the measured type of doping in 24 of 26 cases, and the site, shape or spin in 10 of 14, some of them measured on thicker crystals, and two hosts' ionisation energies missed by 3% on average. Before doubtful measurements were set aside those were 25 of 29, 10 of 15 and, for three hosts, 6%. No formation energy was checked against a measurement. In r²SCAN+rVV10, and mostly in Mo and W dichalcogenides, a cell about twice as large moved formation energies and levels by 0.02 eV on average (under 1% of the mean energy or gap), though a shallow carrier's can move by 0.2. In that functional VASP repeated 49 formation energies to 0.02 eV on average (0.7% of their mean size), and 99 levels to under 0.01 eV (0.3% of the gap). In 59 cases from across this kind, a search with three times the starts found an HSE06 state that was over 0.1 eV lower (4% of a typical gap) at 10 of 195 charges, by up to 0.85 eV, though at none in a Mo or W dichalcogenide.", "definitions": "A defect counts as named while its guests stay near their sites and no other atom leaves its own by most of a bond. Other defects of the same atoms, such as swaps, weren't searched in full. Charge transition levels are thermodynamic, between the lowest shapes and spins found at each charge, and include the weakly screened energy of charging a sheet in vacuum. Of the band gaps, only the screened hybrid's and G₀W₀'s have that energy too, so a level just beyond another method's edge (a negative depth) can be inside a free sheet's gap. The screened hybrid's depths can be a few tenths of an eV too large, as its gap is mostly wider than G₀W₀'s and lacks spin–orbit coupling. A substrate or a dielectric would narrow the gap, and make donors and acceptors shallower. A carrier spreads over the cell if its mean weight on the outer half of the atoms is over 60% of that on all. A charge that is only such a carrier isn't counted, and a method that doesn't hold a charge has no value for its levels. A defect that is positive at mid-gap acts as a donor, and one that is negative as an acceptor, while a neutral one may still be a deep trap. There two charges are given where a level lies within 0.1 eV, and a neutral defect's spread carrier counts as given up. The screening length is 2π times the in-plane polarisability. One-electron levels are Kohn–Sham eigenvalues above that method's valence band, aligned by the far atoms with no charge correction. They're among the ten bands on either side of the last filled one, less those that spread over the cell. Without spin or spin–orbit coupling each holds two electrons. HSE06's solid reservoirs have r²SCAN+rVV10's cells, which are scaled to its own minimum unless they hold layers, chains or molecules. In a limit that is rich in one of the host's elements, the monolayer sets the other's, and no further compound is considered. A method in which the monolayer is unstable against its elements has no such limits. Heights count from the bent sheet, and nearest atoms are in Å from the defect's middle, with z along the normal. Moments are Hirshfeld's. A small v is a vacancy.", "notes": ["In_Se(0) has opposed moments in HSE06, which favours them, so it may be a broken-symmetry stand-in for the true spin state. Its largest moment is 0.6 μB there, and 0.5 in r²SCAN+rVV10.", "At the charge +2, r²SCAN+rVV10 didn't hold a further hole at the defect.", "In r²SCAN+rVV10 the level to the charge -2 lies well inside the conduction band, and isn't listed."], "host_values": {"lattice_constants_Å": {"HSE06": [3.281], "r²SCAN+rVV10": [3.304], "rev-vdW-DF2": [3.304]}, "bonds_in_HSE06_Å": {"Mo–Se": [2.51]}, "band_gap_eV": {"HSE06": 1.98, "screened hybrid": 2.44, "r²SCAN+rVV10": 1.57, "rev-vdW-DF2": 1.49, "r²SCAN+rVV10 with spin–orbit coupling": 1.46, "G₀W₀ from r²SCAN, on HSE06's structure": 2.18}, "valence_band_from_the_vacuum_eV": {"HSE06": -5.72, "screened hybrid": -5.99, "r²SCAN+rVV10": -5.58, "rev-vdW-DF2": -5.53, "r²SCAN+rVV10 with spin–orbit coupling": -5.48}, "static_screening_length_in_r²SCAN+rVV10_Å": 49.5, "carriers_trapped_by_the_perfect_sheet": {"about": "In the same cells and methods, the sheet with no defect was searched for a pair of holes or of electrons that traps itself, from joined atoms and broken bonds, and in HSE06 for a single carrier, from a few distortions. A positive depth means that they are lower trapped than in the band, and a negative one that the state is metastable. No barrier to trapping was calculated, and none of this was checked against a measurement.", "states": [{"carriers": "an electron", "structure_in_HSE06": "No bond is made or broken. The largest moment is 0.53 μB, on Mo.", "transition": "(0/-1)", "below_the_conduction_band_eV": {"HSE06": -0.29, "screened hybrid": -0.07}}]}, "formation_energy_eV_per_formula_unit": {"HSE06": -2.31, "r²SCAN+rVV10": -2.05, "rev-vdW-DF2": -1.85}}, "formation_energy_when_neutral_eV": {"from solid In (I4/mmm) and solid Se (P3_121)": {"HSE06": 2.9, "r²SCAN+rVV10": 2.93, "rev-vdW-DF2": 2.72, "r²SCAN+rVV10 in VASP": 2.91}, "on the two limits": "They are lower bounds, since a guest's own compounds with the host's elements may form first, which can raise them by several eV.", "Mo-rich, with In from solid In (I4/mmm)": {"HSE06": 1.74, "r²SCAN+rVV10": 1.9, "rev-vdW-DF2": 1.79}, "Se-rich, with In from solid In (I4/mmm)": {"HSE06": 2.9, "r²SCAN+rVV10": 2.93, "rev-vdW-DF2": 2.72}}, "charge_with_the_Fermi_level_at_mid_gap": {"HSE06": "0", "screened hybrid": "0", "r²SCAN+rVV10": "0", "rev-vdW-DF2": "0"}, "charges_stable_within_the_gap": {"HSE06": [1, 0, -1], "screened hybrid": [1, 0, -1]}, "charge_transition_levels": [{"transition": "(+1/0)", "from_the_vacuum_eV": {"HSE06": -5.2, "screened hybrid": -5.2, "r²SCAN+rVV10": -5.22, "rev-vdW-DF2": -5.13, "r²SCAN+rVV10 with spin–orbit coupling": -5.21, "r²SCAN+rVV10 in VASP": -5.22}, "above_the_valence_band_eV": {"HSE06": 0.52, "screened hybrid": 0.79, "r²SCAN+rVV10": 0.36, "rev-vdW-DF2": 0.41, "r²SCAN+rVV10 with spin–orbit coupling": 0.27}, "below_the_conduction_band_eV": {"HSE06": 1.45, "screened hybrid": 1.65, "r²SCAN+rVV10": 1.21, "rev-vdW-DF2": 1.09, "r²SCAN+rVV10 with spin–orbit coupling": 1.19}}, {"transition": "(0/-1)", "from_the_vacuum_eV": {"HSE06": -4.31, "screened hybrid": -4.29, "r²SCAN+rVV10": -4.33, "rev-vdW-DF2": -4.25, "r²SCAN+rVV10 with spin–orbit coupling": -4.32, "r²SCAN+rVV10 in VASP": -4.32}, "above_the_valence_band_eV": {"HSE06": 1.42, "screened hybrid": 1.69, "r²SCAN+rVV10": 1.25, "rev-vdW-DF2": 1.28, "r²SCAN+rVV10 with spin–orbit coupling": 1.16}, "below_the_conduction_band_eV": {"HSE06": 0.56, "screened hybrid": 0.74, "r²SCAN+rVV10": 0.32, "rev-vdW-DF2": 0.21, "r²SCAN+rVV10 with spin–orbit coupling": 0.3}}], "agreement_of_the_methods": "HSE06, r²SCAN+rVV10 and rev-vdW-DF2 agree on the sign of the formation energy from the elements, and span 0.21 eV, or 7% of the largest. HSE06, screened hybrid, r²SCAN+rVV10 and rev-vdW-DF2 agree on its charge at mid-gap. From the vacuum, the 4 functionals' (+1/0) levels span 0.09 eV, or 5% of HSE06's gap. From the vacuum, the 4 functionals' (0/-1) levels span 0.08 eV, or 4% of HSE06's gap.", "states": [{"charge": 1, "method": "HSE06", "net_spin_μB": 0, "structure": "One In lies 1.40 Å outwards from a site of Se, with 3 Mo at 3.59 Å.", "Bader_charges_e": ["In +0.59"], "one_electron_levels_in_the_gap_eV": {"HSE06": ["1.31 (×2): empty, 69% on Mo, 28% on Se"], "r²SCAN+rVV10 with spin–orbit coupling": ["0.78 (×4): empty"]}, "charge_correction_eV": 0.78, "nearest_atoms": ["In 0.00 0.00 2.98", "Mo -1.56 0.90 -0.12", "Mo 0.00 -1.81 -0.12", "Mo 1.57 0.90 -0.12", "Se -1.59 2.75 1.59", "Se 1.59 2.75 1.59", "Se -3.18 0.00 1.59", "Se -1.59 -2.75 1.59", "Se 3.18 -0.01 1.59", "Se 1.60 -2.75 1.59", "Se 0.00 0.00 -1.81"], "next_states_found": [{"higher_by_eV": {"HSE06": 0.47}, "net_spin_μB": 2, "structure": "One In lies 0.69 Å outwards and 0.16 Å sideways from a site of Se, with 3 Mo at 3.01 (×2) and 3.08 Å."}]}, {"charge": 0, "method": "HSE06", "net_spin_μB": 1, "structure": "One In lies 1.15 Å outwards and 0.05 Å sideways from a site of Se, with 3 Mo at 3.38 and 3.41 (×2) Å.", "largest_moments_μB": ["Mo 0.63", "Mo 0.63", "Mo -0.31", "Mo -0.10"], "Bader_charges_e": ["In +0.51"], "one_electron_levels_in_the_gap_eV": {"HSE06": ["0.42: up, filled, 68% on Mo, 30% on Se", "1.56: up, empty, 69% on Mo, 25% on Se, 6% on In", "1.57: down, empty, 68% on Mo, 25% on Se, 7% on In", "1.75: down, empty, 65% on Mo, 29% on Se, 7% on In"], "r²SCAN+rVV10 with spin–orbit coupling": ["0.44: filled", "1.02: empty", "1.06: empty", "1.19: empty"]}, "nearest_atoms": ["In 0.02 -0.01 2.74", "Mo -1.57 0.91 -0.10", "Mo 1.57 0.99 -0.13", "Mo -0.07 -1.85 -0.14", "Se -3.20 0.00 1.59", "Se -1.60 2.78 1.59", "Se 3.16 0.03 1.58", "Se 1.55 -2.76 1.58", "Se 1.58 2.81 1.60", "Se -1.64 -2.78 1.60", "Se -0.01 0.00 -1.79"], "next_states_found": [{"higher_by_eV": {"HSE06": 0.11}, "net_spin_μB": 3, "structure": "One In lies 0.57 Å outwards from a site of Se, with 3 Mo at 2.96 Å."}]}, {"charge": -1, "method": "HSE06", "net_spin_μB": 2, "structure": "One In lies 1.00 Å outwards from a site of Se, with 3 Mo at 3.29 Å.", "largest_moments_μB": ["Mo 0.68", "Mo 0.68", "Mo 0.68", "Mo -0.11", "Mo -0.11", "Mo -0.11"], "Bader_charges_e": ["In +0.41"], "one_electron_levels_in_the_gap_eV": {"HSE06": ["0.11: up, filled, 45% on Mo, 34% on In, 21% on Se", "0.62 (×2): up, filled, 69% on Mo, 28% on Se", "0.51: down, filled, 44% on Mo, 42% on In, 14% on Se", "1.95 (×2): down, empty, 66% on Mo, 27% on Se, 7% on In"], "r²SCAN+rVV10 with spin–orbit coupling": ["0.13: filled", "0.44: filled", "0.66 (×2): filled", "1.41 (×2): empty"]}, "charge_correction_eV": 0.74, "nearest_atoms": ["In 0.00 0.00 2.59", "Mo 0.00 -1.87 -0.12", "Mo 1.62 0.94 -0.12", "Mo -1.62 0.94 -0.12", "Se 3.21 0.00 1.60", "Se -1.61 -2.78 1.60", "Se -1.60 2.78 1.60", "Se 1.61 -2.78 1.60", "Se 1.60 2.78 1.60", "Se -3.21 0.00 1.60", "Se 0.00 0.00 -1.76"], "next_states_found": [{"higher_by_eV": {"HSE06": 0.15}, "net_spin_μB": 0, "structure": "One In lies 0.97 Å outwards and 0.11 Å sideways from a site of Se, with 3 Mo at 3.22 and 3.29 (×2) Å. Its moments are opposed (a broken-symmetry state), so this isn't a true gap between multiplets."}, {"higher_by_eV": {"HSE06": 0.3}, "net_spin_μB": 0, "structure": "One In lies 1.01 Å outwards and 0.13 Å sideways from a site of Se, with 3 Mo at 3.26 (×2) and 3.28 Å."}]}], "lowest_neutral_shapes_of_the_search": [{"method": "r²SCAN+rVV10, roughly, in the small cell", "above_the_lowest_eV": 0.0, "net_spin_μB": 1, "structure": "One In lies 1.09 Å outwards and 0.06 Å sideways from a site of Se, with 3 Mo at 3.34 and 3.37 (×2) Å."}, {"method": "r²SCAN+rVV10, roughly, in the small cell", "above_the_lowest_eV": 0.09, "net_spin_μB": 3, "structure": "One In lies 0.54 Å outwards from a site of Se, with 3 Mo at 2.95 Å."}], "run_times": ["r²SCAN+rVV10 single point in our DFT code (48 atoms): 16 s on 4 vCPUs (AMD EPYC).", "r²SCAN+rVV10 rough relaxations of the search, up to eight in turn, in our DFT code, 26 runs (48 atoms): 33 to 4,506 s each on 4 vCPUs (AMD EPYC, Intel Xeon).", "relaxations with a learned potential, and not DFT (48 atoms): 11 s on one shared H100.", "relaxations with the learned potential PET-MAD, and not DFT (48 atoms): 138 s on 16 vCPUs (AMD EPYC).", "r²SCAN+rVV10 single point in our DFT code, 5 runs (108 atoms): 37 to 155 s each on 16 vCPUs (AMD EPYC, Intel Xeon).", "r²SCAN+rVV10 relaxation in our DFT code, 13 runs (108 atoms): 58 to 892 s each on 16 vCPUs (AMD EPYC, Intel Xeon).", "HSE06 single point in our DFT code (108 atoms): 18 s on one H200.", "HSE06 relaxation in our DFT code, 7 runs (108 atoms): 160 to 1,133 s each on 16 vCPUs (AMD EPYC, Intel Xeon).", "HSE06 relaxation in our DFT code, 6 runs (108 atoms): 12 to 44 s each on one H200.", "HSE06 search for a lower electronic state in our DFT code, 3 runs (108 atoms): 39 to 49 s each on one H200.", "r²SCAN+rVV10 search for a lower electronic state in our DFT code, 5 runs (108 atoms): 226 to 3,558 s each on 16 vCPUs (AMD EPYC, Intel Xeon).", "screened hybrid single point in our DFT code (108 atoms): 23 s on one H200.", "screened hybrid single point with a search for a lower electronic state in our DFT code, 3 runs (108 atoms): 44 to 105 s each on one H200.", "rev-vdW-DF2 single point in our DFT code (108 atoms): 30 s on 16 vCPUs (AMD EPYC).", "rev-vdW-DF2 relaxation with a search for a lower electronic state in our DFT code, 3 runs (108 atoms): 68 to 263 s each on 16 vCPUs (AMD EPYC, Intel Xeon).", "r²SCAN+rVV10 spin–orbit single point in our DFT code (108 atoms): 14 s on one H200.", "r²SCAN+rVV10 spin–orbit single point with a search for a lower electronic state in our DFT code, 3 runs (108 atoms): 18 to 40 s each on one H200."]}